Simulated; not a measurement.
{"formula": "LiAsF6·H2O", "space_group": "Imma", "property": "electric field gradients and quadrupole couplings", "method": {"name": "r²SCAN", "program": "dft", "known_error": "In our tests on 74 crystals, 83 quadrupole couplings of various elements lay typically 10% from the measured ones, and within 25% four times in five, though small ones can be far off."}, "notes": ["The gradients are for atoms at rest. Vzz is the tensor's principal value of largest size. A coupling is the size of eQVzz/h, for the isotope's tabulated quadrupole moment Q (Stone, IAEA, INDC(NDS)-0833, 2021). A site's number counts its element's sites in the structure's order.", "Our tests had no ²H. Where water or a CH₃, NH₃ or NH₄ group turns, a measured coupling is an average, and can be far smaller.", "The remaining notes are on the crystal's structure and ground state.", "The gap of a halide in r²SCAN is typically 25 to 35% too narrow, by our tests."], "caution": "Some of these results are doubtful; see the notes after them.", "values": {"sites": {"Li": {"Vzz_1e21_V_per_m2": -0.13, "asymmetry": 0.07, "isotope": "7Li", "quadrupole_coupling_size_MHz": 0.126, "highest_NQR_line_MHz": 0.063}, "H": {"Vzz_1e21_V_per_m2": 4.0, "asymmetry": 0.11, "isotope": "2H", "quadrupole_coupling_size_MHz": 0.276, "highest_NQR_line_MHz": 0.215}, "As": {"Vzz_1e21_V_per_m2": -2.09, "asymmetry": 0.27, "Vzz_axis": "towards a neighbouring F", "isotope": "75As", "quadrupole_coupling_size_MHz": 15.7, "highest_NQR_line_MHz": 7.95}, "O": {"Vzz_1e21_V_per_m2": -14.5, "asymmetry": 0.8, "isotope": "17O", "quadrupole_coupling_size_MHz": 8.97, "highest_NQR_line_MHz": 2.45}, "F1": {"Vzz_1e21_V_per_m2": 20.2, "asymmetry": 0.07}, "F2": {"Vzz_1e21_V_per_m2": 19.7, "asymmetry": 0.05}}}, "structure": {"cell": {"a": 7.406, "b": 10.491, "c": 6.129}, "sites": [["Li", "4c", 0.25, 0.25, 0.25], ["H", "8h", 0, 0.1766, 0.5143], ["As", "4a", 0, 0, 0], ["O", "4e", 0, 0.25, 0.4181], ["F", "8h", 0, 0.0293, 0.7221], ["F", "16j", 0.1663, 0.1157, 0.035]], "relaxed_in": "r²SCAN", "starting_structure": "a calculated one from the Materials Project"}, "ground_state": {"method": "r²SCAN", "program": "dft", "energy_above_hull_meV_per_atom": 0, "magnetic_order": "none"}, "notes_on_the_results": {"notes": ["By Löwdin's projections, As's p orbital along the axis of Vzz holds 0.56 electrons, and the two across it 0.56 each on average. These counts move charge from anions to cations, so they compare only between sites with like neighbours, and to about 0.03 electron. In our tests an imbalance of under 0.2 electron followed the gradient poorly.", "Where the asymmetry is near 1, Vzz's sign and axis say little."]}, "run_times": {"this_property": ["r²SCAN single point with electric field gradients (22 atoms, 160 k-points): 11 s on 4 vCPUs (AMD EPYC).", "r²SCAN single point (22 atoms, 160 k-points): 20 s on 4 vCPUs (AMD EPYC).", "Together these used 2.1 vCPU-minutes."]}}